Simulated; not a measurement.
{"formula": "BaAg2S2", "space_group": "P-3m1", "property": "point defect", "of": {"defect": "interstitial H"}, "method": {"name": "r²SCAN supercell at one k-point, searched from several starting structures in PBEsol, corrected for its size, and set against HSE06's band edges", "program": "VASP 6.6.1, with our DFT code for the band edges and the permittivity, and pydefect 0.10.1 for the correction", "known_error": "Hydrogen's levels were 0.07 eV from measured ones on average in eight semiconductors; formation energies were 0.5 eV off for Schottky and Frenkel pairs, nearly all in halides, and a like calculation of neutral oxygen vacancies was 0.8 eV off."}, "notes": ["Charges from +1 to −1 were calculated, in a supercell of 50 atoms whose images lie 10.5 Å apart. There, at one mean-value k-point, away from Γ, VASP relaxed eleven defect structures with PBEsol, and then, with r²SCAN, the best at each charge that the defect held. A relaxation stops, often at its first step in the second functional, once it is predicted to gain under 4 meV more in the first or 8 meV in the second, and that gain is counted. One that runs out of steps may have up to 50 meV left. The size correction (after Kumagai and Oba) uses a static permittivity of 13.4 to 15.9 by axis.", "H₂ is taken as no richer than at 1000 K and 1 bar, and all else is at 0 K. Steam and hydrogen's other gaseous compounds are counted only as solids at 0 K, so in a crystal that hydrogen reduces easily the true formation energy is higher.", "Only its likeliest places were calculated, so a lower one may have been missed. Only the nearest neighbours are listed, so longer bonds may be left out.", "The remaining notes are on the crystal's structure and ground state.", "A real form can lie above another if it is made at high pressure or temperature. DFT can also misrank two forms, as r²SCAN puts rutile above anatase, and hcp Co above bcc.", "r²SCAN puts Cu's and Ag's filled d levels too high, so such a compound's gap is typically 0.6 to 1.1 eV too narrow, and can close."], "caution": "The crystal's structure or ground state is in some doubt; see the notes after the results.", "structure": {"cell": {"a": 4.385, "c": 7.241}, "sites": [["Ag", "2d", "1/3", "2/3", 0.3764], ["Ba", "1a", 0, 0, 0], ["S", "2d", "1/3", "2/3", 0.7441]], "relaxed_in": "r²SCAN", "starting_structure": "a measured one from the Crystallography Open Database"}, "values": {"host_band_gap_eV": 1.97, "stable_charges": [1, -1], "transition_levels": [{"charges": "+1/-1", "above_valence_band_eV": 1.48, "below_conduction_band_eV": 0.49}], "formation_energy_with_fermi_level_at_valence_band_top_eV": {"+1": 0.21, "0": 2.14, "-1": 3.16}, "formation_energy_with_fermi_level_in_mid_gap_eV": 1.19, "growth_for_these_energies": {"favours_the_defect": "most", "chemical_potentials_from_elements_at_0_K_eV": {"H": -0.71}, "in_equilibrium_with": ["H₂ gas at 1000 K and 1 bar"]}, "capture_of_a_carrier": {"charge_before": -1, "captures": "hole", "zero_phonon_line_eV": 1.02, "relaxation_energy_eV": 0.41, "mean_phonon_energy_meV": 52, "huang_rhys_factor": null, "classical_barrier_to_nonradiative_capture_eV": 0.22, "emission_peak_if_radiative_eV": 0.61, "emission_width_at_300_K_eV": 0.39}}, "ground_state": {"method": "r²SCAN", "program": "our DFT code", "energy_above_hull_meV_per_atom": 26, "magnetic_order": "none"}, "notes_on_the_results": {"notes": ["Aligned by the mean electrostatic potential, HSE06's valence-band top lies 0.47 eV below r²SCAN's, and its conduction-band bottom 0.19 eV above r²SCAN's, whose gap is 1.30 eV with the supercell's settings. Unless it is said below, a deep level stays put while those edges move, so its depth changes by that edge's shift.", "The level (+1/−1) takes more than one electron at once (negative U), and there the charge 0 lies 0.46 eV higher.", "At a charge of +1, it has 1 S at 1.35 Å, and 2 Ag atoms have moved 0.7 to 1.0 Å away from it. At a charge of −1, it has 1 Ag at 1.78 Å and 3 Ba at 2.58 Å.", "At a charge of −1 the defect can capture a hole from the valence-band top, which frees 1.02 eV. The atoms then move, by 4.1 amu^½ Å in mass-weighted distance, and give 0.41 eV to phonons, so the emission peaks at 0.61 eV. Of that relaxation, 0.14 eV is the correction for the cell's size, mostly for the ions' polarisation beyond it. The motion and its forces are only those within the cell. By the forces that set off that motion, the phonons' mean energy is 52 meV, and so the Huang–Rhys factor is 8.0. That makes the band 0.34 eV wide at half its height in the cold, and 0.39 eV at 300 K. The two states' parabolas cross 0.22 eV up, which is the classical barrier to capture without light. Any error in HSE06's gap passes into these energies. This capture is at the level (0/−1), 1.02 eV above the valence-band top and 0.95 eV below the conduction-band bottom. That isn't among the levels above, since the state at a charge of 0 misses being stable by 0.46 eV where it comes nearest. In that state, with one unpaired electron and 74% of the atoms' spin on one Ag, one H and three S, it has 1 Ag at 1.73 Å. Stiff modes rule the phonons' mean energy, and far softer ones the atoms' motion, so that Huang–Rhys factor can't be trusted. In our tests in GaN, this method's emission peaks were 0.15 to 0.9 eV too low.", "The remaining notes are on the crystal's structure and ground state.", "The crystal lies 26 meV per atom above another structure of this formula, one from our own calculations in space group R-3."]}, "run_times": {"this_property": ["Our DFT code, r²SCAN single point (5 atoms, 108 k-points): 7 s on 4 vCPUs (Intel Xeon).", "Our DFT code, HSE06 single point (5 atoms, 144 k-points): 25 s on 16 vCPUs (Intel Xeon).", "Our DFT code, r²SCAN single point with band energies (5 atoms, 196 k-points, bands at 4 k-points): 9 s on 4 vCPUs (Intel Xeon).", "Our DFT code, r²SCAN DFPT Γ-point phonons, permittivity and Born charges with their ground state (5 atoms, 240 k-points, further k-points of its own for the field's response): 23 s on 16 vCPUs (AMD EPYC).", "pydefect, finite-size charge corrections, 12 runs: 2 to 3 s each on 4 vCPUs, summing to 30 s.", "Its runs, timed or not, include those on the perfect crystal, and any on an element, but not those behind its hull of competing phases."]}}